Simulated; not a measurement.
{"material": "amorphous SiO₂/largely crystalline HfO₂ with an oxide layer of 50% Lu and 50% Yb", "family": "dipole layers between amorphous silica and largely crystalline hafnia", "design": {"dopant": "Lu", "codopant": "Yb", "share": 50}, "added_cations_1e14_per_cm2": {"Lu": 3.63, "Yb": 3.63}, "method": "Learned potentials made this structure. NEP89 quenched the two films, and PET-MAD relaxed them, and then, with every mass set to 25 u, melted the middle of the stack at 5000 K, held it at 3200 K for 4.5 ps, cooled it to 1400 K in 9 ps and then to 100 K, and relaxed it. r²SCAN in VASP at 420 eV (PAW, Γ point, dipole correction) then relaxed it for up to 12 steps, towards 0.12 eV/Å. Atoms tagged 0 stayed where the potentials put them, and those tagged 2 moved as one body. A threshold shift is the vacuum step of a blank, which is the same stack with a layer of HfO₂, less this stack's. The learned potential is poor for open 4f shells, so it melted Lu in place of Yb, and only the DFT relaxation tells the two apart. There Yb is trivalent, with its 4f electrons held in the core, so their levels are left out of the gap. Our DFT code has no PAW file of Eu, Gd or Yb with 4f in the core, so VASP calculated these cells. The undoped ones are our DFT code's.", "check_against_measurements": "This method missed its check: for six elements, differences between mean shifts were 0.32 V off, where 0.25 was allowed and predicting no change gives 0.44. That supports a large change's direction, and not its size. The other quantities are unchecked. No measured shift was compared for Lu. No measured shift was compared for Yb.", "limits": "There is no silicon channel, gate metal or fixed charge, and the layer was put at the interface by hand. The potentials have no explicit long-range electrostatics. PET-MAD's energies favour large dipoles more than r²SCAN's do, so it probably exaggerates differences between layers. The slab's free faces can set its gap. The melt's height is fixed by an assumed volume for each oxide, which the added thickness mostly repeats.", "note": "This is one small glass. Its step scatters from glass to glass by 0.6 to 1.2 V, depending on the layer, so only the mean of many is a prediction. A state's shares are of its weight inside VASP's PAW spheres, and another division would give other shares.", "zero_of_the_shifts": "The blank only adds HfO₂ to HfO₂, which should shift nothing, yet its vacuum step lies 0.26 ± 0.05 V from that of the stack with no layer, for an unknown cause. So the zero of these shifts is unsure by about that much, and those from the blank were mostly more negative than the measured ones.", "threshold_shift_of_all_cells_V": {"mean": -0.288, "standard_error": 0.083, "cells": 128, "mean_from_the_stack_with_no_layer": -0.023}, "r2SCAN": {"vacuum_step_hafnia_less_silica_eV": -1.71, "slab_gap_eV": 3.568, "highest_filled_state_shares": {"O": 0.89, "Si": 0.0, "Hf": 0.02, "Lu": 0.02, "Yb": 0.07}, "lowest_empty_state_shares": {"O": 0.15, "Si": 0.0, "Hf": 0.85, "Lu": 0.0, "Yb": 0.0}, "threshold_shift_V": 0.421, "largest_force_left_eV_per_angstrom": 0.353, "dopants": {"Lu": {"effective_coordination_number": 5.55, "oxygen_bond_angstrom": 2.207, "share_of_its_oxygens_on_Si": 0.48, "share_of_its_oxygens_on_Hf": 0.65}, "Yb": {"effective_coordination_number": 4.48, "oxygen_bond_angstrom": 2.18, "share_of_its_oxygens_on_Si": 0.65, "share_of_its_oxygens_on_Hf": 0.41}}, "Si_O_Si_bridges": 39, "oxygens_on_one_Si": 18, "O_O_bonds": 0}, "structure_from_the_learned_potentials": {"cell_angstrom": [10.5, 10.5, 29.0], "elements": "O O O Si O Si Si Si Si O O O Si O O Si O O Si O Si O O Si O Si O Si O Si O O O O O Si O O Si O Si O O O O O O Si O O O O O O O Si O Si Si Si Si O Si O O O O O Si O O O O Hf O Hf Hf O O O O O O O O O Hf Hf O O O Hf O Hf O O O O Hf O Hf O O O Hf O Hf Hf O O O O Hf Hf Hf O Hf Hf O Hf O O O Hf Hf Hf O O O Hf O Hf O O O O O O O O Hf O O O O O Lu Yb O O O Yb O O O O Lu O Lu Lu O Yb O Yb", "tags": "10100111100101111100001100001000111111010101001000010001111010110101010022122122122221112121112222212211211121221221111211112212122111212111122211111111111111111111", "positions_angstrom": [[2.403, 6.364, 12.388], [8.64, 5.703, 7.505], [1.982, 9.741, 9.193], [5.654, 4.928, 6.696], [6.681, 10.021, 8.805], [5.351, 0.371, 8.671], [4.447, 5.934, 16.001], [3.467, 6.341, 11.173], [1.599, 4.818, 9.233], [6.353, 4.644, 8.142], [8.553, 8.902, 7.387], [9.02, 4.16, 12.203], [1.719, 0.686, 8.486], [8.568, 0.994, 12.409], [4.635, 6.995, 14.835], [9.374, 10.445, 11.41], [4.341, 9.624, 8.337], [0.414, 0.426, 11.609], [2.967, 1.622, 5.917], [2.766, 3.223, 5.606], [8.082, 9.222, 8.884], [2.188, 3.916, 7.975], [8.052, 7.897, 9.777], [1.715, 1.424, 11.344], [8.873, 7.211, 5.358], [7.969, 4.474, 8.352], [9.904, 9.843, 5.346], [2.728, 4.519, 6.56], [9.625, 6.471, 11.206], [0.227, 0.651, 5.887], [0.451, 7.987, 6.728], [4.494, 1.259, 5.424], [7.18, 7.252, 12.144], [9.011, 10.269, 9.826], [8.25, 4.599, 9.912], [3.2, 8.664, 9.004], [1.662, 1.703, 9.737], [2.612, 8.499, 16.066], [8.563, 2.838, 5.964], [5.582, 10.353, 12.484], [8.208, 5.837, 5.934], [4.917, 1.027, 10.066], [2.876, 1.287, 7.511], [5.367, 2.345, 12.331], [8.455, 3.114, 7.578], [5.592, 3.574, 5.83], [5.595, 4.794, 16.084], [9.53, 8.482, 6.174], [0.432, 0.506, 7.503], [6.58, 5.996, 5.887], [1.726, 0.815, 5.225], [3.572, 7.822, 10.347], [4.114, 5.325, 6.821], [0.811, 6.047, 8.514], [7.326, 1.817, 5.549], [8.492, 7.632, 11.33], [6.619, 9.852, 17.62], [4.735, 1.006, 11.678], [6.317, 10.184, 15.948], [1.43, 6.865, 7.262], [7.037, 4.689, 15.256], [1.761, 5.754, 6.111], [9.564, 4.888, 10.878], [0.373, 4.258, 10.163], [8.563, 4.352, 5.279], [4.904, 5.916, 11.755], [5.712, 1.647, 7.663], [2.883, 5.268, 10.075], [5.797, 2.002, 6.092], [9.161, 8.955, 12.076], [2.737, 7.598, 7.892], [9.898, 2.016, 5.583], [8.174, 3.024, 21.962], [9.648, 10.024, 23.346], [1.558, 6.567, 18.066], [9.65, 3.024, 23.346], [1.811, 8.273, 22.243], [6.835, 8.436, 20.1], [0.444, 4.772, 23.714], [2.924, 6.523, 21.958], [7.272, 6.567, 18.198], [5.645, 6.525, 21.765], [8.503, 1.275, 23.775], [3.252, 4.774, 23.773], [8.172, 6.527, 21.962], [1.682, 9.969, 18.239], [5.295, 3.065, 19.579], [2.735, 8.178, 17.954], [0.443, 8.274, 23.717], [8.189, 4.525, 16.367], [5.644, 10.024, 21.765], [0.458, 6.522, 19.705], [6.616, 3.02, 18.084], [0.509, 1.864, 16.042], [0.398, 3.023, 21.758], [5.692, 1.273, 23.722], [2.926, 3.024, 21.958], [8.504, 8.276, 23.775], [4.398, 3.022, 23.348], [4.274, 4.822, 19.629], [7.061, 1.275, 22.25], [3.251, 1.274, 23.772], [1.433, 2.722, 12.198], [9.231, 8.439, 16.69], [7.063, 4.775, 22.248], [8.982, 10.368, 18.928], [5.58, 10.041, 19.707], [0.268, 9.863, 19.668], [0.395, 10.022, 21.759], [6.808, 4.67, 20.1], [0.396, 6.524, 21.76], [8.504, 4.776, 23.774], [7.858, 1.336, 17.871], [7.059, 8.275, 22.252], [1.813, 4.772, 22.243], [1.213, 1.328, 20.012], [2.446, 7.124, 14.207], [2.648, 1.392, 18.313], [9.649, 5.058, 19.305], [4.395, 10.023, 23.349], [0.711, 7.995, 14.295], [2.927, 5.388, 15.765], [1.564, 4.722, 20.09], [8.181, 8.394, 18.262], [1.812, 1.274, 22.242], [9.648, 6.524, 23.346], [6.744, 1.245, 15.967], [5.693, 4.773, 23.719], [9.317, 1.04, 16.566], [4.396, 6.522, 23.349], [5.647, 3.023, 21.764], [7.925, 4.603, 18.326], [3.9, 2.912, 18.054], [1.235, 2.949, 17.935], [3.25, 8.274, 23.771], [1.625, 8.253, 20.139], [0.443, 1.275, 23.714], [6.78, 1.216, 19.981], [0.564, 0.454, 14.576], [9.029, 2.728, 18.76], [0.195, 3.209, 19.666], [2.923, 10.024, 21.959], [8.172, 10.025, 21.962], [5.691, 8.274, 23.724], [4.313, 8.569, 19.165], [2.471, 1.184, 16.342], [10.113, 2.567, 13.08], [6.71, 5.062, 12.444], [0.086, 3.294, 14.911], [7.271, 9.472, 14.8], [4.849, 9.957, 15.397], [9.669, 9.234, 14.832], [7.074, 5.974, 14.291], [7.034, 3.493, 14.124], [4.275, 6.55, 17.546], [4.174, 1.008, 19.624], [2.82, 4.737, 18.009], [9.658, 8.037, 19.572], [5.507, 6.574, 19.517], [5.612, 8.363, 13.504], [3.109, 0.763, 11.906], [6.774, 1.43, 13.642], [3.429, 8.674, 13.404], [2.73, 10.154, 14.758]]}, "structure_after_r2SCAN": {"cell_angstrom": [10.5, 10.5, 29.0], "elements": "O O O Si O Si Si Si Si O O O Si O O Si O O Si O Si O O Si O Si O Si O Si O O O O O Si O O Si O Si O O O O O O Si O O O O O O O Si O Si Si Si Si O Si O O O O O Si O O O O Hf O Hf Hf O O O O O O O O O Hf Hf O O O Hf O Hf O O O O Hf O Hf O O O Hf O Hf Hf O O O O Hf Hf Hf O Hf Hf O Hf O O O Hf Hf Hf O O O Hf O Hf O O O O O O O O Hf O O O O O Lu Yb O O O Yb O O O O Lu O Lu Lu O Yb O Yb", "tags": "10100111100101111100001100001000111111010101001000010001111010110101010022122122122221112121112222212211211121221221111211112212122111212111122211111111111111111111", "positions_angstrom": [[2.332, 6.065, 12.251], [8.64, 5.703, 7.505], [1.996, 9.742, 9.178], [5.654, 4.928, 6.696], [6.681, 10.021, 8.805], [5.337, 0.351, 8.642], [4.367, 5.526, 15.8], [3.462, 6.333, 11.128], [1.657, 4.835, 9.222], [6.353, 4.644, 8.142], [8.553, 8.902, 7.387], [9.066, 4.32, 12.184], [1.719, 0.686, 8.486], [8.497, 0.925, 12.309], [4.593, 6.663, 14.712], [9.36, 10.368, 11.393], [4.355, 9.585, 8.296], [0.398, 0.273, 11.597], [2.967, 1.622, 5.917], [2.766, 3.223, 5.606], [8.082, 9.222, 8.884], [2.188, 3.916, 7.975], [7.957, 7.896, 9.776], [1.636, 1.335, 11.364], [8.873, 7.211, 5.358], [7.969, 4.474, 8.352], [9.904, 9.843, 5.346], [2.728, 4.519, 6.56], [9.755, 6.539, 11.01], [0.227, 0.651, 5.887], [0.451, 7.987, 6.728], [4.494, 1.259, 5.424], [7.329, 7.014, 12.154], [9.034, 10.219, 9.81], [8.313, 4.579, 9.901], [3.202, 8.662, 8.99], [1.619, 1.673, 9.763], [2.496, 8.111, 15.895], [8.563, 2.838, 5.964], [5.473, 10.059, 12.297], [8.208, 5.837, 5.934], [4.812, 0.978, 10.026], [2.876, 1.287, 7.511], [5.258, 2.081, 12.384], [8.455, 3.114, 7.578], [5.592, 3.574, 5.83], [5.484, 4.34, 15.81], [9.53, 8.482, 6.174], [0.432, 0.506, 7.503], [6.58, 5.996, 5.887], [1.726, 0.815, 5.225], [3.528, 7.828, 10.352], [4.114, 5.325, 6.821], [0.811, 6.047, 8.514], [7.326, 1.817, 5.549], [8.52, 7.559, 11.263], [6.369, 9.394, 17.44], [4.63, 0.804, 11.63], [6.134, 9.808, 15.78], [1.43, 6.865, 7.262], [7.014, 4.275, 15.134], [1.761, 5.754, 6.111], [9.653, 4.942, 10.819], [0.469, 4.26, 10.19], [8.563, 4.352, 5.279], [4.931, 6.102, 11.804], [5.712, 1.647, 7.663], [3.021, 5.272, 9.955], [5.797, 2.002, 6.092], [9.107, 8.883, 12.069], [2.737, 7.598, 7.892], [9.898, 2.016, 5.583], [7.875, 2.552, 21.766], [9.349, 9.551, 23.15], [1.398, 6.096, 17.886], [9.351, 2.551, 23.15], [1.512, 7.8, 22.047], [6.568, 7.958, 19.928], [0.145, 4.299, 23.518], [2.625, 6.05, 21.763], [7.035, 6.09, 18.065], [5.346, 6.052, 21.569], [8.204, 0.802, 23.579], [2.953, 4.301, 23.577], [7.873, 6.054, 21.766], [1.429, 9.492, 18.064], [5.039, 2.601, 19.394], [2.516, 7.733, 17.766], [0.144, 7.801, 23.521], [8.065, 4.065, 16.326], [5.345, 9.551, 21.569], [0.265, 6.044, 19.507], [6.378, 2.576, 17.946], [0.329, 1.364, 15.893], [0.098, 2.55, 21.562], [5.393, 0.8, 23.526], [2.627, 2.551, 21.762], [8.204, 7.803, 23.579], [4.099, 2.55, 23.153], [4.039, 4.366, 19.402], [6.762, 0.802, 22.054], [2.952, 0.802, 23.576], [1.272, 2.598, 12.242], [8.941, 8.029, 16.5], [6.764, 4.302, 22.052], [8.689, 9.852, 18.824], [5.34, 9.565, 19.523], [0.004, 9.376, 19.481], [0.096, 9.55, 21.563], [6.531, 4.226, 19.953], [0.096, 6.051, 21.564], [8.205, 4.304, 23.578], [7.646, 0.889, 17.802], [6.76, 7.802, 22.056], [1.514, 4.299, 22.047], [0.974, 0.85, 19.843], [2.322, 6.713, 14.109], [2.408, 0.925, 18.169], [9.462, 4.596, 19.116], [4.096, 9.55, 23.153], [0.51, 7.39, 14.176], [2.835, 5.0, 15.515], [1.34, 4.257, 19.919], [7.926, 7.919, 18.076], [1.513, 0.801, 22.046], [9.349, 6.051, 23.15], [6.66, 0.846, 15.868], [5.393, 4.3, 23.523], [9.193, 0.692, 16.635], [4.096, 6.05, 23.153], [5.348, 2.55, 21.568], [7.703, 4.14, 18.248], [3.653, 2.441, 17.89], [1.008, 2.479, 17.77], [2.951, 7.801, 23.575], [1.372, 7.787, 19.964], [0.144, 0.802, 23.518], [6.516, 0.744, 19.826], [0.352, -0.129, 14.542], [8.734, 2.274, 18.787], [-0.023, 2.751, 19.483], [2.624, 9.551, 21.763], [7.873, 9.552, 21.766], [5.392, 7.801, 23.528], [4.077, 8.107, 18.976], [2.282, 0.744, 16.214], [9.876, 2.586, 12.992], [6.774, 4.928, 12.363], [-0.09, 2.885, 14.88], [7.052, 9.119, 14.591], [4.659, 9.756, 15.201], [9.481, 8.665, 14.594], [7.114, 5.627, 14.266], [7.19, 3.138, 13.947], [4.116, 6.069, 17.362], [3.944, 0.529, 19.434], [2.641, 4.28, 17.779], [9.461, 7.536, 19.296], [5.272, 6.106, 19.326], [5.401, 8.021, 13.252], [3.009, 0.616, 11.905], [6.674, 1.085, 13.577], [3.27, 8.299, 13.282], [2.579, 9.792, 14.583]]}, "run_times": ["melt and quench of 2 cells with the learned potential PET-MAD, 64 runs (164 atoms): 2,031 to 5,452 s each on 4 vCPUs (AMD EPYC, Intel Xeon).", "r²SCAN relaxation in VASP, 128 runs (164 atoms): 2,058 to 8,592 s each on 16 vCPUs (AMD EPYC, Intel Xeon).", "HSE06 single point in VASP, 4 runs (164 atoms): 1,301 to 2,022 s each on 16 vCPUs (AMD EPYC, Intel Xeon)."]}